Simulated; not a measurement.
{"formula": "K6CoSe4", "space_group": "P6_3mc", "property": "surface energy and band edges", "of": {"face": "(0 0 0 1)", "terminations": ["3 K, with Se at 0.16 Å beneath it as cut", "3 K, with Co at 0.90 Å beneath it as cut"]}, "method": {"name": "r²SCAN+rVV10 on a slab", "program": "dft"}, "notes": ["The cut breaks 13.6 K–Se (3.22 to 3.73 Å) and 1.1 Co–Se (2.48 Å) bonds per nm², for the two new faces together.", "The slab's two sides differ, so its energy and stress are their means, and any pair of numbers is in the order of the terminations.", "The slab is bare and stoichiometric. A learned potential (PET-OMat) chose its cut.", "The remaining notes are on the crystal's structure and ground state.", "Without a U, the gap in r²SCAN+rVV10 of a compound with moments on an open d shell can be several times too narrow.", "r²SCAN+rVV10 can choose the wrong magnetic order, or give one to a crystal that really has none."], "caution": "Some of these results are doubtful; see the notes after them.", "values": {"mean_surface_energy_J_per_m2": null, "ionisation_energy_eV": null, "electron_affinity_eV": null}, "structure": {"cell": {"a": 10.106, "c": 7.803}, "sites": [["K", "6c", 0.147, 0.853, 0], ["K", "6c", 0.4736, 0.5264, 0.3174], ["Co", "2b", "1/3", "2/3", 0.7021], ["Se", "2b", "1/3", "2/3", 0.0201], ["Se", "6c", 0.198, 0.802, 0.6028]], "relaxed_in": "r²SCAN+rVV10", "starting_structure": "a calculated one from the Materials Project", "slab": {"atoms": 66, "thickness_A": 23.4, "surface_cell": {"a": 10.11, "b": 10.11, "gamma": 120.0}}}, "ground_state": {"method": "r²SCAN+rVV10", "program": "dft", "energy_above_hull_meV_per_atom": 0, "magnetic_order": "antiferromagnetic"}, "notes_on_the_results": {"notes": ["Those differ slightly, which adds to the error of any difference between the runs, and can by itself fail a check.", "As cut, the slab has an electric field inside, from a polar cut or from charge that passes between its sides, and it wasn't relaxed. Another termination of this face needn't have one. Such a field tilts a slab's levels, and makes its energy depend on its thickness. So its figures are unreliable, and none is given as a value."], "on_the_method": {"known_error": "None applies, since it gives no value."}}, "run_times": {"this_property": ["The learned potential PET-OMat, first guess at the structure, which DFT may not use (22 atoms): 10 s on 4 vCPUs (Intel Xeon).", "The learned potential PET-OMat, screening and relaxations of candidate slabs, 4 runs: from 86 s (at most 96 atoms, 1 face) to 4.9 min (at most 96 atoms, 11 faces) on 16 vCPUs, summing to 11 min.", "r²SCAN+rVV10 relaxation in a fixed cell, 7 runs (spin-polarised, cell with vacuum): from 90 s (44 atoms, 6 k-points, 5 steps) to 7.2 min (88 atoms, 2 k-points, 7 steps) on 16 vCPUs (AMD EPYC), summing to 26 min.", "r²SCAN+rVV10 relaxation in a fixed cell, 2 runs (spin-polarised, cell with vacuum): 6.8 min (88 atoms, 15 k-points, 4 steps) and 13 min (132 atoms, 6 k-points, 6 steps) on 32 vCPUs (AMD EPYC).", "r²SCAN+rVV10 single point, 18 runs (spin-polarised): from 37 s (44 atoms, 4 k-points, cell with vacuum) to 18 min (132 atoms, 4 k-points, cell with vacuum) on 16 vCPUs (AMD EPYC), summing to 88 min.", "r²SCAN+rVV10 single point, 2 runs (22 atoms, spin-polarised): 38 s (16 k-points) and 72 s (18 k-points) on 4 vCPUs (AMD EPYC).", "r²SCAN+rVV10 single point, 2 runs (spin-polarised, cell with vacuum): 12 min (88 atoms, 28 k-points) and 61 min (132 atoms, 24 k-points) on 32 vCPUs (Intel Xeon).", "r²SCAN+rVV10 single point with band energies, 3 runs (6 k-points, spin-polarised, cell with vacuum): from 4.5 min (66 atoms, bands at 14 k-points) to 29 min (132 atoms, bands at 14 k-points) on 16 vCPUs (AMD EPYC), summing to 45 min.", "r²SCAN+rVV10 single point with band energies (22 atoms, 12 k-points, bands at 1 k-point, spin-polarised): 32 s on 4 vCPUs (AMD EPYC).", "r²SCAN+rVV10 single point with band energies (88 atoms, 28 k-points, bands at 17 k-points, spin-polarised, cell with vacuum): 38 min on 32 vCPUs (Intel Xeon).", "HSE06 single point, 3 runs (spin-polarised): from 63 s (22 atoms, 12 k-points) to 8.7 min (66 atoms, 2 k-points, cell with vacuum) on 16 vCPUs (AMD EPYC), summing to 15 min.", "HSE06 single point, 2 runs (spin-polarised, cell with vacuum): 12 min (88 atoms, 2 k-points) and 32 min (66 atoms, 6 k-points) on 32 vCPUs (Intel Xeon).", "r²SCAN+rVV10 single point, 2 runs (66 atoms, spin-polarised, cell with vacuum): 7.3 min (4 k-points) and 87 min (36 k-points) on 16 vCPUs (AMD EPYC).", "Together these used 167 vCPU-hours.", "These runs were for 5 cuts of its faces together."]}}